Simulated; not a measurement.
{"formula": "V2NiIr9", "space_group": "P4/mmm", "property": "relaxed structure and formation energy", "method": {"name": "r²SCAN", "program": "dft", "known_error": "On magnetic metals in our tests, it missed measured formation enthalpies by 0.08 eV per atom and volumes by 2% on average. Its competing phases and elements may have used any of our builds. Put on one zero, their energies agreed within 0.13 meV per atom in nine of ten, but about one magnetic run in fifty ended in another state."}, "notes": ["A learned potential took the relaxation's first steps, and DFT finished it. No distortion of lower symmetry was looked for, except any that an order of spins or orbitals brings, so the crystal may be unstable against one.", "The values with spin–orbit coupling rest on a further run, with no atom moved and the spins started along c. All the others leave it out.", "The hull is built from a list of measured and predicted phases of these elements, in the same method. Most of those were relaxed by a learned potential and then loosely by DFT, which in a few left the potential's cell as it was.", "In our tests the cohesive energies of 22 transition metals missed by 0.4 eV per atom on average, and a compound carries its elements' errors in proportion.", "The states at the Fermi level are averaged over about 0.1 eV.", "A label such as Ir1 counts that element's sites, in the structure's order.", "The formation energy is relative to bcc V, ferromagnetic fcc Ni and fcc Ir.", "Our list of phases has no other structure of this formula, so none was compared."], "caution": "Some of these results are doubtful; see the notes after them.", "structure": {"cell": {"a": 3.8, "c": 11.386}, "sites": [["V", "2g", 0, 0, 0.3274], ["Ni", "1a", 0, 0, 0], ["Ir", "1c", 0.5, 0.5, 0], ["Ir", "2e", 0, 0.5, 0.5], ["Ir", "2h", 0.5, 0.5, 0.3339], ["Ir", "4i", 0, 0.5, 0.1687]], "relaxed_in": "r²SCAN", "before_relaxation": {"source": "a calculated one from the Alexandria database", "space_group": "P4/mmm", "cell": {"a": 3.83, "c": 11.487}, "sites": [["V", "2g", 0, 0, 0.3278], ["Ni", "1a", 0, 0, 0], ["Ir", "1c", 0.5, 0.5, 0], ["Ir", "2e", 0, 0.5, 0.5], ["Ir", "2h", 0.5, 0.5, 0.3338], ["Ir", "4i", 0, 0.5, 0.1687]]}}, "values": {"formation_energy_eV_per_atom": -0.344, "energy_above_hull_meV_per_atom": 29, "cohesive_energy_eV_per_atom": 6.85, "band_gap_eV": 0.0, "states_at_fermi_level_per_eV_per_atom": 0.86, "unenhanced_sommerfeld_coefficient_mJ_per_K2_per_mol_of_atoms": 2.02, "density_g_per_cm3": 19.1, "volume_Å3_per_atom": 13.7, "magnetic_order": "antiferromagnetic", "kind_of_order_is_decided_in_this_method": false, "net_moment_μB_per_formula_unit": 0.0, "formation_energy_with_spin_orbit_eV_per_atom": -0.345, "band_gap_with_spin_orbit_eV": 0.0, "states_at_fermi_level_with_spin_orbit_per_eV_per_atom": 0.91, "dimensions_of_bonding": 3, "is_polar": false, "nearest_neighbours_Å": {"V–Ir": 2.62, "Ir–Ir": 2.67, "Ni–Ir": 2.69}, "neighbours": {"V": "12 Ir (4 at 2.62, 4 at 2.69 and 4 at 2.73 Å) [cuboctahedron]", "Ni": "12 Ir (4 at 2.69 and 8 at 2.70 Å) [cuboctahedron]", "Ir1": "4 Ni at 2.69 Å and 8 Ir at 2.70 Å [cuboctahedron]", "Ir2": "8 Ir (4 at 2.68 and 4 at 2.69 Å) and 4 V at 2.73 Å [cuboctahedron]", "Ir3": "8 Ir (4 at 2.67 and 4 at 2.68 Å) and 4 V at 2.69 Å [cuboctahedron]", "Ir4": "2 V at 2.62 Å, 8 Ir (2 at 2.67, 4 at 2.69 and 2 at 2.70 Å) and 2 Ni at 2.70 Å [cuboctahedron]"}, "shortest_distances_of_other_pairs_Å": {"V–Ni": 3.73, "V–V": 3.8, "Ni–Ni": 3.8}, "lowest_mixture_of_other_formulas": [{"formula": "VIr3", "space_group": "P6_3/mmc", "share_of_atoms": 0.667, "formation_energy_eV_per_atom": -0.554, "structure_is_from": "the Materials Project"}, {"formula": "NiIr", "space_group": "I4_1/amd", "share_of_atoms": 0.167, "formation_energy_eV_per_atom": -0.021, "structure_is_from": "Alexandria"}, {"formula": "Ir", "share_of_atoms": 0.167}], "energy_above_that_mixture_meV_per_atom": 29}, "notes_on_the_results": {"notes": ["The VIr₃ in the mixture lies 19 meV per atom below a measured form, which is in space group Pm-3m (COD 1538096).", "The magnetic order is undecided, since the lowest states are too close to rank with confidence. DFT often gives a metal weak moments that the real one lacks, so this one's may not be real."]}, "run_times": {"relaxation_and_ground_state": ["The learned potential PET-OMat, first guess at the structure, which DFT may not use (12 atoms): 9 s on 4 vCPUs (AMD EPYC).", "r²SCAN single point, 18 runs (12 atoms): from 8 s (196 k-points, light settings) to 49 s (243 k-points, spin-polarised, light settings) on 4 vCPUs, summing to 7.0 min.", "r²SCAN single point, 6 runs (spin-polarised): from 14 s (24 atoms, 128 k-points, light settings) to 70 s (24 atoms, 400 k-points) on 16 vCPUs (AMD EPYC), summing to 2.9 min.", "r²SCAN relaxation, 2 runs (12 atoms, 256 k-points): 6 s (2 steps) and 11 s (6 steps) on 16 vCPUs (AMD EPYC).", "r²SCAN single point with band energies (24 atoms, 400 k-points, bands at 113 k-points, spin-polarised): 1.7 min on 16 vCPUs (AMD EPYC).", "r²SCAN single point with density of states, 2 runs (24 atoms, 60 k-points, 480-point k-mesh for the density of states, spin-polarised): 36 to 40 s each on 16 vCPUs (AMD EPYC).", "r²SCAN+SOC single point with density of states (24 atoms, 60 k-points, 480-point k-mesh for the density of states): 1.9 min on 16 vCPUs (AMD EPYC).", "Together these used 2.6 vCPU-hours."]}}